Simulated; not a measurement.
{"material": "amorphous SiO₂/largely crystalline HfO₂ with an oxide layer of Ba", "family": "dipole layers between amorphous silica and largely crystalline hafnia", "design": {"dopant": "Ba", "codopant": null, "share": 50}, "added_cations_1e14_per_cm2": {"Ba": 7.26}, "method": "Learned potentials made this structure. NEP89 quenched the two films, and PET-MAD relaxed them, and then, with every mass set to 25 u, melted the middle of the stack at 5000 K, held it at 3200 K for 4.5 ps, cooled it to 1400 K in 9 ps and then to 100 K, and relaxed it. r²SCAN at 500 eV (PAW, Γ point, dipole correction) then relaxed it for up to 12 steps, towards 0.12 eV/Å. Atoms tagged 0 stayed where the potentials put them, and those tagged 2 moved as one body. The undoped stacks' and crystalline oxides' values were calculated beforehand in the DFT code, with the same PAW files. A threshold shift is the vacuum step of a blank, which is the same stack with a layer of HfO₂, less this stack's.", "check_against_measurements": "This method missed its check: for six elements, differences between mean shifts were 0.32 V off, where 0.25 was allowed and predicting no change gives 0.44. That supports a large change's direction, and not its size. The other quantities are unchecked. No measured shift was compared for Ba.", "limits": "There is no silicon channel, gate metal or fixed charge, and the layer was put at the interface by hand. The potentials have no explicit long-range electrostatics. PET-MAD's energies favour large dipoles more than r²SCAN's do, so it probably exaggerates differences between layers. The slab's free faces can set its gap. The melt's height is fixed by an assumed volume for each oxide, which the added thickness mostly repeats.", "note": "This is one small glass. Its step scatters from glass to glass by 0.6 to 1.2 V, depending on the layer, so only the mean of many is a prediction. A state's shares are as the DFT code divides it among the atoms, and another division would give other shares.", "zero_of_the_shifts": "The blank only adds HfO₂ to HfO₂, which should shift nothing, yet its vacuum step lies 0.26 ± 0.05 V from that of the stack with no layer, for an unknown cause. So the zero of these shifts is unsure by about that much, and those from the blank were mostly more negative than the measured ones.", "threshold_shift_of_all_cells_V": {"mean": -1.329, "standard_error": 0.079, "cells": 126, "mean_from_the_stack_with_no_layer": -1.066}, "r2SCAN": {"vacuum_step_hafnia_less_silica_eV": 0.257, "slab_gap_eV": 3.079, "highest_filled_state_shares": {"O": 0.94, "Si": 0.0, "Hf": 0.04, "Ba": 0.02}, "lowest_empty_state_shares": {"O": 0.5, "Si": 0.03, "Hf": 0.03, "Ba": 0.44}, "threshold_shift_V": -1.902, "largest_force_left_eV_per_angstrom": 0.079, "dopants": {"Ba": {"effective_coordination_number": 5.11, "oxygen_bond_angstrom": 2.632, "share_of_its_oxygens_on_Si": 0.56, "share_of_its_oxygens_on_Hf": 0.44}}, "Si_O_Si_bridges": 44, "oxygens_on_one_Si": 8, "O_O_bonds": 0}, "structure_from_the_learned_potentials": {"cell_angstrom": [10.5, 10.5, 29.0], "elements": "O Si Si O O Si Si O O Si O O Si O O O O O Si O O O O O O O O O Si O O Si O O O Si Si O O O Si O O O Si O O Si O O Si Si Si O Si O O O O Si O O Si Si Si O Si Si O O O O O O Hf O Hf Hf O O O O Hf Hf O Hf O O O O O O Hf Hf O O Hf Hf O O Hf O O Hf Hf O O O O Hf Hf O O Hf O O Hf O O O O O Hf O O Hf O Hf O Hf O O O O Hf O O O Hf O O O O Hf Ba O Ba O Ba O Ba O O O Ba Ba Ba O Ba O", "tags": "0111010000010110100011110101010100000000111101111010001110010101110110011122112221212211122212112211221222211112112111221212121112222212112211211111111111111111", "positions_angstrom": [[0.079, 10.281, 7.384], [6.41, 3.057, 11.264], [7.623, 5.577, 10.564], [1.127, 3.79, 9.571], [1.404, 2.57, 7.181], [7.173, 3.578, 8.695], [5.028, 10.358, 6.749], [2.867, 2.865, 5.07], [10.083, 4.404, 7.404], [9.795, 4.608, 5.793], [2.537, 8.238, 8.153], [7.152, 5.174, 9.023], [1.362, 2.436, 5.559], [8.713, 9.301, 11.883], [4.058, 0.258, 10.619], [9.0, 10.304, 5.225], [7.562, 7.228, 10.668], [5.268, 10.115, 8.328], [1.043, 3.939, 7.98], [8.203, 4.44, 5.442], [8.507, 9.305, 9.148], [6.563, 4.666, 11.539], [10.464, 2.605, 11.479], [7.774, 10.068, 14.442], [4.459, 1.349, 6.445], [9.133, 7.704, 13.939], [0.972, 0.906, 5.169], [4.239, 8.155, 10.119], [0.024, 10.211, 5.747], [1.649, 4.538, 12.166], [4.045, 9.175, 6.216], [3.861, 1.413, 11.763], [6.815, 3.069, 7.225], [0.403, 8.743, 5.226], [2.076, 5.134, 7.586], [9.358, 0.05, 8.437], [3.682, 5.298, 7.808], [0.218, 3.483, 5.032], [10.279, 6.094, 5.343], [7.656, 1.917, 5.106], [3.448, 6.724, 10.346], [10.339, 10.082, 13.853], [9.066, 5.092, 10.986], [2.608, 2.303, 11.128], [0.621, 7.326, 5.966], [1.836, 6.741, 9.939], [5.189, 2.335, 12.06], [4.96, 9.615, 9.868], [6.374, 9.578, 10.652], [2.228, 7.192, 5.755], [8.916, 9.266, 13.627], [4.264, 2.882, 5.917], [7.805, 0.562, 5.971], [8.265, 0.832, 7.516], [9.143, 2.331, 10.508], [8.649, 3.091, 9.185], [4.036, 5.531, 9.389], [6.435, 10.212, 5.966], [4.238, 3.925, 7.174], [2.711, 5.502, 13.124], [4.31, 6.599, 7.054], [0.478, 8.834, 9.862], [3.308, 7.849, 6.764], [1.386, 3.372, 11.1], [1.146, 7.832, 8.845], [9.73, 0.953, 9.774], [7.058, 3.302, 5.654], [7.822, 8.854, 10.568], [3.518, 6.336, 11.916], [5.545, 3.432, 5.037], [0.199, 7.421, 7.55], [6.097, 2.846, 9.683], [9.714, 7.268, 20.276], [1.703, 3.773, 20.175], [4.192, 3.762, 22.442], [0.31, 3.765, 23.916], [5.82, 9.041, 19.892], [3.302, 7.226, 18.422], [5.607, 5.517, 21.959], [3.078, 5.512, 22.154], [2.752, 0.261, 23.965], [3.943, 7.325, 16.479], [6.856, 2.011, 23.542], [0.566, 5.566, 19.777], [8.329, 5.513, 22.154], [6.856, 9.011, 23.542], [1.746, 7.238, 19.958], [4.486, 2.138, 18.238], [6.948, 7.284, 19.968], [8.001, 7.261, 23.966], [5.561, 3.765, 23.914], [5.605, 2.015, 21.957], [3.141, 3.772, 18.795], [1.607, 9.01, 23.544], [6.961, 3.664, 20.004], [9.696, 3.734, 20.11], [1.606, 5.511, 23.545], [4.193, 7.262, 22.443], [7.26, 1.842, 18.194], [9.755, 5.675, 18.216], [1.606, 2.011, 23.542], [0.311, 0.265, 23.916], [7.181, 9.213, 18.297], [9.444, 3.762, 22.442], [9.443, 7.264, 22.442], [0.31, 7.267, 23.918], [0.356, 2.016, 21.959], [8.507, 3.801, 16.36], [9.742, 0.287, 20.363], [8.335, 7.303, 18.466], [5.883, 5.46, 19.86], [3.079, 9.011, 22.154], [9.688, 9.06, 18.31], [8.405, 3.7, 18.416], [8.002, 0.261, 23.965], [9.757, 1.804, 18.204], [8.436, 0.246, 18.868], [3.41, 0.155, 16.385], [2.751, 7.259, 23.967], [3.078, 2.014, 22.153], [7.762, 7.213, 16.545], [8.328, 9.013, 22.154], [3.208, 0.282, 18.398], [2.752, 3.761, 23.968], [1.989, 2.173, 18.156], [9.442, 0.263, 22.441], [4.511, 9.092, 18.403], [5.823, 1.987, 19.805], [6.982, 0.288, 20.264], [4.192, 0.263, 22.441], [5.56, 0.266, 23.915], [0.357, 5.517, 21.96], [8.328, 2.013, 22.152], [5.56, 7.265, 23.918], [0.637, 8.936, 19.753], [0.357, 9.015, 21.958], [1.69, 0.24, 19.833], [2.033, 5.436, 18.196], [6.857, 5.511, 23.544], [5.607, 9.015, 21.959], [4.455, 7.215, 20.221], [4.449, 3.741, 20.352], [8.002, 3.761, 23.967], [0.598, 2.013, 19.759], [0.989, 10.478, 11.612], [7.859, 2.271, 11.537], [9.848, 5.904, 15.651], [4.428, 0.332, 20.243], [3.654, 2.269, 15.18], [3.639, 4.616, 14.066], [9.144, 1.532, 15.5], [1.682, 6.508, 13.859], [1.982, 8.888, 18.066], [4.563, 5.321, 18.304], [2.008, 8.751, 15.437], [10.43, 6.866, 11.846], [5.894, 9.173, 16.116], [3.3, 0.796, 13.123], [5.867, 5.52, 16.069], [7.226, 5.405, 18.319]]}, "structure_after_r2SCAN": {"cell_angstrom": [10.5, 10.5, 29.0], "elements": "O Si Si O O Si Si O O Si O O Si O O O O O Si O O O O O O O O O Si O O Si O O O Si Si O O O Si O O O Si O O Si O O Si Si Si O Si O O O O Si O O Si Si Si O Si Si O O O O O O Hf O Hf Hf O O O O Hf Hf O Hf O O O O O O Hf Hf O O Hf Hf O O Hf O O Hf Hf O O O O Hf Hf O O Hf O O Hf O O O O O Hf O O Hf O Hf O Hf O O O O Hf O O O Hf O O O O Hf Ba O Ba O Ba O Ba O O O Ba Ba Ba O Ba O", "tags": "0111010000010110100011110101010100000000111101111010001110010101110110011122112221212211122212112211221222211112112111221212121112222212112211211111111111111111", "positions_angstrom": [[0.079, 10.281, 7.384], [6.382, 3.037, 11.242], [7.578, 5.558, 10.54], [1.092, 3.766, 9.551], [1.404, 2.57, 7.181], [7.177, 3.554, 8.694], [5.028, 10.358, 6.749], [2.867, 2.865, 5.07], [10.083, 4.404, 7.404], [9.795, 4.608, 5.793], [2.537, 8.238, 8.153], [7.147, 5.149, 8.994], [1.362, 2.436, 5.559], [8.707, 9.265, 11.766], [4.06, 0.275, 10.562], [9.0, 10.304, 5.225], [7.533, 7.204, 10.596], [5.268, 10.115, 8.328], [1.043, 3.939, 7.98], [8.203, 4.44, 5.442], [8.483, 9.285, 9.072], [6.504, 4.653, 11.491], [10.457, 2.589, 11.466], [7.546, 10.003, 14.195], [4.459, 1.349, 6.445], [9.372, 7.908, 13.894], [0.972, 0.906, 5.169], [4.226, 8.157, 10.102], [0.024, 10.211, 5.747], [1.608, 4.56, 12.064], [4.045, 9.175, 6.216], [3.85, 1.4, 11.731], [6.815, 3.069, 7.225], [0.403, 8.743, 5.226], [2.076, 5.134, 7.586], [9.358, 0.05, 8.437], [3.682, 5.298, 7.808], [0.218, 3.483, 5.032], [10.279, 6.094, 5.343], [7.656, 1.917, 5.106], [3.439, 6.729, 10.336], [10.122, 10.402, 13.678], [8.996, 5.049, 11.012], [2.607, 2.304, 11.085], [0.621, 7.326, 5.966], [1.826, 6.759, 9.928], [5.177, 2.316, 12.047], [4.949, 9.613, 9.855], [6.365, 9.554, 10.618], [2.228, 7.192, 5.755], [8.84, 9.374, 13.491], [4.264, 2.882, 5.917], [7.805, 0.562, 5.971], [8.265, 0.832, 7.516], [9.129, 2.316, 10.513], [8.65, 3.069, 9.18], [4.024, 5.531, 9.383], [6.435, 10.212, 5.966], [4.238, 3.925, 7.174], [2.635, 5.501, 13.048], [4.31, 6.599, 7.054], [0.45, 8.861, 9.814], [3.308, 7.849, 6.764], [1.371, 3.35, 11.071], [1.143, 7.847, 8.837], [9.711, 0.937, 9.777], [7.058, 3.302, 5.654], [7.801, 8.828, 10.487], [3.525, 6.341, 11.894], [5.545, 3.432, 5.037], [0.199, 7.421, 7.55], [6.095, 2.813, 9.66], [9.269, 7.203, 19.845], [1.261, 3.712, 19.776], [3.743, 3.695, 22.023], [-0.139, 3.698, 23.497], [5.403, 8.976, 19.484], [2.88, 7.145, 18.033], [5.158, 5.45, 21.54], [2.628, 5.444, 21.735], [2.303, 0.193, 23.546], [3.512, 7.273, 16.118], [6.406, 1.944, 23.123], [0.13, 5.503, 19.383], [7.88, 5.445, 21.735], [6.407, 8.943, 23.124], [1.304, 7.167, 19.559], [4.058, 2.089, 17.817], [6.512, 7.239, 19.565], [7.552, 7.193, 23.547], [5.112, 3.698, 23.495], [5.156, 1.948, 21.538], [2.688, 3.72, 18.403], [1.158, 8.942, 23.125], [6.519, 3.599, 19.592], [9.251, 3.674, 19.725], [1.157, 5.444, 23.126], [3.744, 7.195, 22.024], [6.81, 1.785, 17.766], [9.308, 5.571, 17.826], [1.157, 1.944, 23.123], [-0.139, 0.197, 23.497], [6.75, 9.137, 17.866], [8.994, 3.695, 22.023], [8.993, 7.196, 22.024], [-0.139, 7.199, 23.499], [-0.094, 1.948, 21.54], [7.968, 3.799, 15.984], [9.288, 0.229, 19.931], [7.901, 7.253, 18.056], [5.433, 5.414, 19.464], [2.63, 8.944, 21.735], [9.267, 9.002, 17.895], [7.949, 3.669, 18.065], [7.553, 0.193, 23.546], [9.313, 1.787, 17.8], [7.988, 0.186, 18.435], [2.982, 0.077, 16.053], [2.302, 7.191, 23.548], [2.629, 1.946, 21.734], [7.408, 7.131, 16.111], [7.879, 8.945, 21.735], [2.758, 0.177, 18.068], [2.303, 3.694, 23.549], [1.559, 2.101, 17.761], [8.993, 0.195, 22.022], [4.083, 9.015, 18.012], [5.384, 1.926, 19.392], [6.547, 0.227, 19.832], [3.742, 0.195, 22.022], [5.111, 0.199, 23.496], [-0.092, 5.449, 21.541], [7.879, 1.946, 21.733], [5.11, 7.198, 23.499], [0.182, 8.872, 19.365], [-0.092, 8.948, 21.539], [1.236, 0.187, 19.463], [1.574, 5.37, 17.781], [6.408, 5.444, 23.125], [5.158, 8.948, 21.54], [4.024, 7.139, 19.813], [4.01, 3.669, 19.933], [7.553, 3.694, 23.548], [0.153, 1.955, 19.359], [1.011, 10.476, 11.607], [7.837, 2.266, 11.531], [9.504, 5.764, 15.351], [3.988, 0.279, 19.825], [3.516, 2.21, 15.18], [3.533, 4.568, 13.954], [8.746, 1.601, 15.217], [1.57, 6.504, 13.695], [1.557, 8.845, 17.729], [4.115, 5.259, 17.91], [1.47, 8.726, 15.196], [10.374, 6.877, 11.77], [5.432, 9.078, 15.692], [3.27, 0.732, 13.04], [5.502, 5.45, 15.704], [6.792, 5.38, 17.955]]}, "run_times": ["melt and quench of 2 cells with the learned potential PET-MAD, 64 runs (160 atoms): 2,282 to 7,462 s each on 4 vCPUs (AMD EPYC, Intel Xeon).", "r²SCAN relaxation, 126 runs (160 atoms): 100 to 864 s each on 16 vCPUs (AMD EPYC, Intel Xeon).", "HSE06 single point, 4 runs (160 atoms): 441 to 710 s each on 16 vCPUs (AMD EPYC, Intel Xeon)."]}